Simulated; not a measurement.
{"formula": "CuAg4Zn5", "space_group": "P4/mmm", "property": "electric field gradients and quadrupole couplings", "method": {"name": "r²SCAN", "program": "dft", "known_error": "In our tests on 74 crystals, 83 quadrupole couplings of various elements lay typically 10% from the measured ones, and within 25% four times in five, though small ones can be far off."}, "notes": ["The gradients are for atoms at rest. Vzz is the tensor's principal value of largest size. A coupling is the size of eQVzz/h, for the isotope's tabulated quadrupole moment Q (Stone, IAEA, INDC(NDS)-0833, 2021). A site's number counts its element's sites in the structure's order."], "caution": "Some of these results are doubtful; see the notes after them.", "values": {"sites": {"Cu": {"Vzz_1e21_V_per_m2": 0.91, "asymmetry": 0.0, "Vzz_axis": "along c", "isotope": "63Cu", "quadrupole_coupling_size_MHz": 4.84, "highest_NQR_line_MHz": 2.42}, "Ag1": {"Vzz_1e21_V_per_m2": 1.18, "asymmetry": 0.0}, "Ag2": {"Vzz_1e21_V_per_m2": 2.51, "asymmetry": 0.0}, "Zn1": {"Vzz_1e21_V_per_m2": null}, "Zn2": {"Vzz_1e21_V_per_m2": 0.35, "asymmetry": 0.0, "isotope": "67Zn", "quadrupole_coupling_size_MHz": 1.04, "highest_NQR_line_MHz": 0.311}, "Zn3": {"Vzz_1e21_V_per_m2": null}}}, "structure": {"cell": {"a": 2.975, "c": 16.826}, "sites": [["Cu", "1a", 0, 0, 0], ["Ag", "2g", 0, 0, 0.1877], ["Ag", "2g", 0, 0, 0.3961], ["Zn", "1d", 0.5, 0.5, 0.5], ["Zn", "2h", 0.5, 0.5, 0.0833], ["Zn", "2h", 0.5, 0.5, 0.2917]], "relaxed_in": "r²SCAN", "starting_structure": "a calculated one from the Alexandria database"}, "ground_state": {"method": "r²SCAN", "program": "dft", "energy_above_hull_meV_per_atom": 22, "magnetic_order": "none"}, "notes_on_the_results": {"notes": ["In 10²¹ V/m², Vzz comes out as +0.2 (asymmetry 0.00) at Zn1 and −0.12 (asymmetry 0.00) at Zn3. That isn't given as a value, since it changes much with the k-points.", "By Löwdin's projections, Cu's d orbitals hold 9.83 electrons, and dxy + dx²−y² − (dxz + dyz)/2 − dz² is −0.01, with z along the axis of Vzz. These counts move charge from anions to cations, so they compare only between sites with like neighbours, and to about 0.03 electron. A positive imbalance makes Vzz more positive, but uneven p orbitals, which aren't counted, often outweigh it.", "At Ag1, Ag2 and Zn2, a coarser mesh of k-points may change the gradient by up to a quarter, or by 0.04 × 10²¹ V/m² where it is small."]}, "run_times": {"this_property": ["r²SCAN single point with electric field gradients, 2 runs (10 atoms): 14 s (1,350 k-points) and 25 s (2,646 k-points) on 16 vCPUs (AMD EPYC).", "r²SCAN single point (10 atoms, 576 k-points): 28 s on 4 vCPUs (AMD EPYC).", "Together these used 12 vCPU-minutes."]}}